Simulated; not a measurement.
{"formula": "Cs3LaNb2O8", "space_group": "P-3m1", "property": "band gap", "method": {"name": "HSE06, without phonons or spin–orbit coupling, but for the values that name the coupling", "program": "dft"}, "structure": {"cell": {"a": 6.462, "c": 8.382}, "sites": [["Cs", "1a", 0, 0, 0], ["Cs", "2d", "1/3", "2/3", 0.2964], ["La", "1b", 0, 0, 0.5], ["Nb", "2d", "1/3", "2/3", 0.7448], ["O", "2d", "1/3", "2/3", 0.9585], ["O", "6i", 0.1754, 0.8246, 0.6699]], "relaxed_in": "r²SCAN", "starting_structure": "a calculated one from the Alexandria database"}, "values": {"band_gap_eV": 5.91, "gap_type": "indirect", "valence_top_at": "M", "conduction_bottom_at": "Γ", "least_direct_gap_eV": 5.99, "least_direct_gap_at": "Γ", "band_gap_with_spin_orbit_eV": 5.88}, "ground_state": {"method": "r²SCAN", "program": "dft", "energy_above_hull_meV_per_atom": 6, "band_gap_eV": 4.91, "magnetic_order": "none"}, "notes_on_the_results": {"notes": ["The gap with spin–orbit coupling is HSE06's, less the 0.03 eV that the coupling takes from the gap in r²SCAN on this structure."], "on_the_method": {"known_error": "In our tests on 35 oxides of early transition metals to which it gave over 4 eV, HSE06's gap was always wider than the measured one, mostly an edge of absorption, by 1.0 eV on average."}}, "run_times": {"this_property": ["HSE06 single point with band energies (14 atoms, 18 k-points, bands at 2 k-points): 17 s on 16 vCPUs (Intel Xeon).", "r²SCAN+SOC single point with band energies (14 atoms, 36 k-points, with a search for the band edges over many further k-points): 23 s on 16 vCPUs (Intel Xeon).", "Together these used 11 vCPU-minutes.", "Of these, the runs added for a study of the band edges with spin–orbit coupling (methods run: r²SCAN+SOC) used 6.1 vCPU-minutes.", "A calculation may also rest on runs that weren't added for it."]}}